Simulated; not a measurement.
{"formula": "VRuGa", "space_group": "I4mm", "property": "relaxed structure and formation energy", "method": {"name": "r²SCAN", "program": "dft", "known_error": "On alloys and other crystals with few anions or none in our tests, it missed measured formation enthalpies by 0.05 eV per atom and volumes by 1.5% on average. Its competing phases and elements may have used any of our builds. Put on one zero, their energies agreed within 0.13 meV per atom in nine of ten, but about one magnetic run in fifty ended in another state."}, "notes": ["A learned potential took the relaxation's first steps, and DFT finished it. No distortion of lower symmetry was looked for, except any that an order of spins or orbitals brings, so the crystal may be unstable against one.", "The hull is built from a list of measured and predicted phases of these elements, in the same method. Most of those were relaxed by a learned potential and then loosely by DFT, which in a few left the potential's cell as it was.", "In our tests the cohesive energies of 22 transition metals missed by 0.4 eV per atom on average, and a compound carries its elements' errors in proportion.", "The states at the Fermi level are averaged over about 0.1 eV.", "The formation energy is relative to bcc V, hcp Ru and α-Ga.", "Our list of phases has no other structure of this formula, so none was compared."], "values": {"formation_energy_eV_per_atom": -0.391, "energy_above_hull_meV_per_atom": 79, "cohesive_energy_eV_per_atom": 4.99, "band_gap_eV": 0.0, "states_at_fermi_level_per_eV_per_atom": 0.41, "unenhanced_sommerfeld_coefficient_mJ_per_K2_per_mol_of_atoms": 0.97, "density_g_per_cm3": 9.09, "volume_Å3_per_atom": 13.5, "magnetic_order": "none", "dimensions_of_bonding": 3, "is_polar": true, "nearest_neighbours_Å": {"V–Ru": 2.52, "V–Ga": 2.63}, "neighbours": {"V": "5 Ru (4 at 2.52 and 1 at 3.11 Å), 5 Ga (4 at 2.63 and 1 at 2.91 Å) and 4 V at 3.01 Å", "Ru": "5 V (4 at 2.52 and 1 at 3.11 Å), 5 Ga (4 at 2.64 and 1 at 2.89 Å) and 4 Ru at 3.01 Å", "Ga": "5 V (4 at 2.63 and 1 at 2.91 Å), 5 Ru (4 at 2.64 and 1 at 2.89 Å) and 4 Ga at 3.01 Å"}, "lowest_mixture_of_other_formulas": [{"formula": "Ru2VGa", "space_group": "Fm-3m", "share_of_atoms": 0.615, "formation_energy_eV_per_atom": -0.554, "structure_is_from": "the Materials Project"}, {"formula": "V5RuGa2", "space_group": "P-4m2", "share_of_atoms": 0.205, "formation_energy_eV_per_atom": -0.364, "structure_is_by_analogy": true}, {"formula": "V2Ga5", "space_group": "P4/mbm", "share_of_atoms": 0.179, "formation_energy_eV_per_atom": -0.305, "structure_is_from": "the Materials Project"}], "energy_above_that_mixture_meV_per_atom": 79}, "structure": {"cell": {"a": 3.014, "c": 8.92}, "sites": [["V", "2a", 0, 0, 0], ["Ru", "2a", 0, 0, 0.349], ["Ga", "2a", 0, 0, 0.6734]], "relaxed_in": "r²SCAN", "before_relaxation": {"source": "a calculated one from the Alexandria database", "space_group": "I4mm", "cell": {"a": 3.045, "c": 8.962}, "sites": [["V", "2a", 0, 0, 0], ["Ru", "2a", 0, 0, 0.3485], ["Ga", "2a", 0, 0, 0.6728]]}}, "notes_on_the_results": {"notes": ["No lower state came from starting with parallel or opposed spins."]}, "run_times": {"relaxation_and_ground_state": ["The learned potential PET-OMat, first guess at the structure, which DFT may not use (3 atoms): 8 s on 4 vCPUs (Intel Xeon).", "r²SCAN single point, 8 runs: from 8 s (3 atoms, 800 k-points, light settings) to 25 s (6 atoms, 400 k-points, spin-polarised, light settings) on 4 vCPUs, summing to 2.0 min.", "r²SCAN relaxation (3 atoms, 864 k-points, 6 steps): 15 s on 4 vCPUs (Intel Xeon).", "r²SCAN relaxation (3 atoms, 6,561 k-points, 6 steps): 13 s on 16 vCPUs (AMD EPYC).", "r²SCAN single point with band energies (3 atoms, 972 k-points, bands at 545 k-points): 15 s on 4 vCPUs (Intel Xeon).", "Together these used 14 vCPU-minutes."]}}